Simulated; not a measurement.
{"material": "amorphous SiO₂/largely crystalline HfO₂ with an oxide layer of Na", "family": "dipole layers between amorphous silica and largely crystalline hafnia", "design": {"dopant": "Na", "codopant": null, "share": 50}, "added_cations_1e14_per_cm2": {"Na": 7.26}, "method": "Learned potentials made this structure. NEP89 quenched the two films, and PET-MAD relaxed them, and then, with every mass set to 25 u, melted the middle of the stack at 5000 K, held it at 3200 K for 4.5 ps, cooled it to 1400 K in 9 ps and then to 100 K, and relaxed it. r²SCAN at 500 eV (PAW, Γ point, dipole correction) then relaxed it for up to 12 steps, towards 0.12 eV/Å. Atoms tagged 0 stayed where the potentials put them, and those tagged 2 moved as one body. The undoped stacks' and crystalline oxides' values were calculated beforehand in the DFT code, with the same PAW files. A threshold shift is the vacuum step of a blank, which is the same stack with a layer of HfO₂, less this stack's.", "check_against_measurements": "This method missed its check: for six elements, differences between mean shifts were 0.32 V off, where 0.25 was allowed and predicting no change gives 0.44. That supports a large change's direction, and not its size. The other quantities are unchecked. No measured shift was compared for Na.", "limits": "There is no silicon channel, gate metal or fixed charge, and the layer was put at the interface by hand. The potentials have no explicit long-range electrostatics. PET-MAD's energies favour large dipoles more than r²SCAN's do, so it probably exaggerates differences between layers. The slab's free faces can set its gap. The melt's height is fixed by an assumed volume for each oxide, which the added thickness mostly repeats.", "note": "This is one small glass. Its step scatters from glass to glass by 0.6 to 1.2 V, depending on the layer, so only the mean of many is a prediction. A state's shares are as the DFT code divides it among the atoms, and another division would give other shares.", "zero_of_the_shifts": "The blank only adds HfO₂ to HfO₂, which should shift nothing, yet its vacuum step lies 0.26 ± 0.05 V from that of the stack with no layer, for an unknown cause. So the zero of these shifts is unsure by about that much, and those from the blank were mostly more negative than the measured ones.", "threshold_shift_of_all_cells_V": {"mean": -1.595, "standard_error": 0.097, "cells": 127, "mean_from_the_stack_with_no_layer": -1.33}, "r2SCAN": {"vacuum_step_hafnia_less_silica_eV": 0.229, "slab_gap_eV": 3.756, "highest_filled_state_shares": {"O": 0.94, "Si": 0.02, "Hf": 0.03, "Na": 0.01}, "lowest_empty_state_shares": {"O": 0.69, "Si": 0.25, "Hf": 0.0, "Na": 0.06}, "threshold_shift_V": -1.855, "largest_force_left_eV_per_angstrom": 0.074, "dopants": {"Na": {"effective_coordination_number": 4.19, "oxygen_bond_angstrom": 2.351, "share_of_its_oxygens_on_Si": 0.59, "share_of_its_oxygens_on_Hf": 0.59}}, "Si_O_Si_bridges": 42, "oxygens_on_one_Si": 12, "O_O_bonds": 0}, "structure_from_the_learned_potentials": {"cell_angstrom": [10.5, 10.5, 28.0], "elements": "O Si O O O O O O O O O O O Si Si Si O O Si Si O O O O Si Si O Si Si O Si O Si O O O O Si O Si Si O O O Si O O O O O Si O O O O O O O Si O Si O Si O O Si Si Si Si O O O O Hf O O O Hf O O O Hf O O Hf O O Hf Hf O O Hf O O O O Hf O O O O Hf Hf O Hf O Hf Hf O Hf O O O Hf O O Hf O O Hf O O O Hf Hf O Hf O O O O Hf Hf O O Hf O O O O O Hf O O Na O O Na Na Na Na O Na Na Na O", "tags": "100110001110111100110010000011100110110001111101011010011110000111001100121121222111221122211111122121222221211212221121221121112212211221112221111111111111", "positions_angstrom": [[6.204, 9.021, 12.595], [8.002, 7.991, 6.024], [7.133, 3.147, 7.395], [7.81, 6.569, 9.478], [2.274, 5.779, 11.014], [8.863, 3.274, 5.487], [6.727, 7.056, 5.637], [1.797, 2.548, 8.474], [0.182, 7.335, 11.521], [0.01, 4.805, 12.327], [3.237, 7.907, 9.805], [3.029, 1.208, 6.56], [0.344, 9.91, 11.916], [7.489, 9.946, 12.921], [9.898, 3.457, 11.674], [1.045, 6.065, 12.114], [7.755, 9.486, 5.362], [6.931, 1.698, 5.138], [6.008, 7.049, 15.866], [4.686, 9.57, 12.702], [6.109, 5.636, 7.77], [7.339, 0.576, 7.498], [10.456, 3.532, 10.15], [2.779, 5.827, 8.375], [5.842, 5.8, 6.183], [6.678, 1.872, 8.265], [9.803, 2.257, 7.943], [6.895, 0.259, 5.94], [4.46, 8.967, 9.54], [7.938, 9.789, 18.544], [7.948, 8.306, 17.954], [10.271, 7.116, 8.155], [10.006, 3.238, 6.624], [2.375, 1.159, 11.77], [5.473, 5.842, 16.922], [5.298, 10.439, 5.942], [5.719, 2.665, 12.023], [7.104, 2.194, 11.443], [10.113, 4.796, 7.07], [2.876, 5.554, 6.776], [8.895, 7.682, 8.813], [7.018, 2.048, 9.797], [8.29, 3.326, 11.766], [7.667, 0.711, 11.882], [9.81, 8.71, 11.508], [0.351, 0.977, 10.005], [8.03, 8.326, 7.608], [4.91, 5.867, 10.033], [1.516, 6.285, 6.191], [4.7, 7.955, 15.536], [0.84, 0.935, 11.574], [4.183, 9.732, 8.107], [8.688, 8.853, 12.643], [0.881, 2.665, 5.975], [4.234, 6.1, 6.052], [9.249, 8.756, 9.979], [1.56, 6.501, 13.535], [4.453, 2.643, 15.196], [3.304, 6.268, 9.842], [3.01, 3.944, 6.582], [10.464, 6.344, 6.731], [6.355, 4.455, 5.368], [4.367, 0.51, 7.145], [10.464, 2.086, 12.406], [4.465, 9.863, 10.922], [6.188, 6.516, 9.15], [2.219, 2.569, 6.894], [7.271, 3.165, 5.782], [0.343, 2.325, 9.156], [5.782, 8.098, 9.208], [9.401, 7.14, 5.725], [5.075, 1.674, 8.048], [9.337, 7.639, 17.304], [9.274, 10.017, 22.434], [5.71, 3.3, 17.772], [2.615, 9.425, 18.114], [5.774, 8.553, 21.041], [9.373, 5.872, 18.642], [2.274, 0.776, 20.854], [2.275, 3.301, 21.042], [7.525, 0.81, 22.81], [5.976, 1.278, 15.317], [3.614, 4.512, 18.365], [9.438, 4.697, 16.918], [7.523, 7.434, 21.331], [4.023, 6.061, 22.802], [4.136, 6.93, 19.232], [3.831, 4.216, 16.207], [2.275, 10.018, 22.436], [4.026, 8.869, 22.862], [9.272, 0.77, 20.851], [5.753, 1.383, 18.492], [7.604, 2.104, 19.258], [1.861, 4.178, 16.114], [7.467, 0.108, 14.383], [7.572, 4.819, 18.649], [7.761, 3.343, 17.062], [4.025, 0.811, 22.806], [2.275, 8.551, 21.043], [4.693, 0.339, 13.702], [5.775, 6.027, 20.849], [2.336, 6.007, 18.756], [4.024, 2.186, 21.335], [9.274, 3.296, 21.046], [5.774, 4.77, 22.431], [7.521, 3.62, 22.861], [4.023, 7.437, 21.332], [0.665, 3.32, 17.394], [7.523, 8.868, 22.857], [2.917, 7.332, 14.818], [1.959, 1.759, 17.066], [0.526, 3.618, 22.861], [7.194, 3.059, 15.183], [5.775, 10.019, 22.434], [9.276, 8.548, 21.043], [0.522, 6.059, 22.811], [9.175, 0.872, 18.63], [0.612, 7.279, 19.147], [9.278, 6.02, 20.85], [2.133, 0.74, 18.705], [2.269, 6.025, 20.852], [4.025, 3.62, 22.86], [0.647, 4.742, 18.845], [1.015, 8.511, 17.335], [0.524, 7.431, 21.336], [1.566, 8.818, 15.458], [5.531, 5.248, 18.814], [0.192, 10.164, 18.15], [0.525, 8.867, 22.862], [7.524, 6.062, 22.802], [4.945, 0.439, 16.906], [2.274, 4.769, 22.434], [7.523, 2.183, 21.336], [2.246, 6.829, 16.929], [7.238, 1.308, 16.983], [0.525, 2.182, 21.335], [5.774, 3.303, 21.04], [7.697, 7.277, 19.196], [3.908, 1.725, 19.237], [0.47, 2.008, 19.229], [5.777, 0.777, 20.854], [9.274, 4.768, 22.434], [0.522, 0.808, 22.806], [9.534, 2.149, 17.012], [2.197, 8.834, 11.528], [6.76, 8.128, 16.895], [3.884, 5.511, 14.756], [2.98, 0.271, 15.566], [9.168, 6.313, 15.134], [4.635, 8.708, 17.728], [3.723, 2.378, 13.124], [3.584, 8.475, 13.111], [6.172, 4.58, 13.706], [4.14, 1.719, 10.424], [9.198, 1.582, 14.697], [6.979, 6.42, 14.807]]}, "structure_after_r2SCAN": {"cell_angstrom": [10.5, 10.5, 28.0], "elements": "O Si O O O O O O O O O O O Si Si Si O O Si Si O O O O Si Si O Si Si O Si O Si O O O O Si O Si Si O O O Si O O O O O Si O O O O O O O Si O Si O Si O O Si Si Si Si O O O O Hf O O O Hf O O O Hf O O Hf O O Hf Hf O O Hf O O O O Hf O O O O Hf Hf O Hf O Hf Hf O Hf O O O Hf O O Hf O O Hf O O O Hf Hf O Hf O O O O Hf Hf O O Hf O O O O O Hf O O Na O O Na Na Na Na O Na Na Na O", "tags": "100110001110111100110010000011100110110001111101011010011110000111001100121121222111221122211111122121222221211212221121221121112212211221112221111111111111", "positions_angstrom": [[6.463, 8.86, 12.296], [8.002, 7.991, 6.024], [7.133, 3.147, 7.395], [7.829, 6.568, 9.481], [2.381, 5.618, 10.974], [8.863, 3.274, 5.487], [6.727, 7.056, 5.637], [1.797, 2.548, 8.474], [0.439, 7.285, 11.436], [0.066, 4.784, 12.321], [3.273, 7.869, 9.82], [3.029, 1.208, 6.56], [0.469, 9.868, 11.864], [7.727, 9.754, 12.731], [9.986, 3.411, 11.687], [1.195, 5.969, 12.083], [7.755, 9.486, 5.362], [6.931, 1.698, 5.138], [6.541, 6.776, 15.568], [4.955, 9.377, 12.539], [6.109, 5.636, 7.77], [7.339, 0.576, 7.498], [10.5, 3.515, 10.15], [2.779, 5.827, 8.375], [5.842, 5.8, 6.183], [6.678, 1.872, 8.265], [9.803, 2.257, 7.943], [6.895, 0.259, 5.94], [4.486, 8.922, 9.496], [8.554, 9.487, 18.199], [8.521, 7.989, 17.659], [10.271, 7.116, 8.155], [10.006, 3.238, 6.624], [2.49, 1.077, 11.682], [6.006, 5.548, 16.606], [5.298, 10.439, 5.942], [5.883, 2.423, 12.05], [7.262, 2.035, 11.417], [10.113, 4.796, 7.07], [2.876, 5.554, 6.776], [8.895, 7.682, 8.813], [7.077, 2.019, 9.775], [8.386, 3.221, 11.751], [7.916, 0.558, 11.726], [10.013, 8.614, 11.437], [0.378, 0.953, 9.973], [8.03, 8.326, 7.608], [4.961, 5.832, 10.029], [1.516, 6.285, 6.191], [5.22, 7.673, 15.248], [0.947, 0.893, 11.511], [4.183, 9.732, 8.107], [8.913, 8.645, 12.579], [0.881, 2.665, 5.975], [4.234, 6.1, 6.052], [9.35, 8.724, 9.957], [1.771, 6.334, 13.493], [4.919, 2.464, 15.018], [3.359, 6.228, 9.836], [3.01, 3.944, 6.582], [10.464, 6.344, 6.731], [6.355, 4.455, 5.368], [4.367, 0.51, 7.145], [10.612, 2.047, 12.376], [4.596, 9.816, 10.853], [6.215, 6.494, 9.149], [2.219, 2.569, 6.894], [7.271, 3.165, 5.782], [0.352, 2.312, 9.149], [5.788, 8.059, 9.107], [9.401, 7.14, 5.725], [5.075, 1.674, 8.048], [9.907, 7.318, 17.018], [9.876, 9.693, 22.164], [6.295, 3.025, 17.584], [3.198, 9.126, 17.836], [6.376, 8.229, 20.771], [9.956, 5.564, 18.369], [2.876, 0.452, 20.584], [2.877, 2.978, 20.773], [8.127, 0.486, 22.54], [6.382, 1.082, 15.142], [4.172, 4.232, 18.081], [10.0, 4.378, 16.66], [8.125, 7.111, 21.061], [4.624, 5.737, 22.532], [4.729, 6.632, 18.954], [4.304, 4.047, 15.94], [2.877, 9.694, 22.166], [4.627, 8.545, 22.592], [9.874, 0.447, 20.582], [6.322, 1.107, 18.271], [8.212, 1.788, 18.984], [2.351, 3.903, 15.827], [7.744, -0.14, 14.198], [8.147, 4.54, 18.384], [8.314, 3.042, 16.831], [4.626, 0.487, 22.536], [2.876, 8.227, 20.774], [4.95, 0.095, 13.578], [6.377, 5.703, 20.579], [2.915, 5.721, 18.508], [4.626, 1.862, 21.065], [9.876, 2.972, 20.776], [6.376, 4.446, 22.161], [8.123, 3.297, 22.591], [4.625, 7.113, 21.063], [1.208, 3.003, 17.131], [8.125, 8.545, 22.588], [3.394, 7.054, 14.6], [2.508, 1.454, 16.787], [1.128, 3.294, 22.591], [7.69, 2.814, 14.965], [6.377, 9.696, 22.164], [9.878, 8.224, 20.773], [1.124, 5.735, 22.541], [9.79, 0.553, 18.41], [1.194, 6.975, 18.878], [9.88, 5.696, 20.58], [2.744, 0.448, 18.429], [2.87, 5.701, 20.582], [4.627, 3.296, 22.591], [1.231, 4.446, 18.563], [1.575, 8.22, 17.095], [1.126, 7.107, 21.066], [2.071, 8.573, 15.225], [6.113, 4.967, 18.53], [0.8, 9.861, 17.924], [1.127, 8.544, 22.592], [8.126, 5.738, 22.532], [5.423, 0.182, 16.714], [2.876, 4.445, 22.164], [8.125, 1.859, 21.066], [2.839, 6.536, 16.659], [7.719, 1.038, 16.706], [1.127, 1.859, 21.065], [6.376, 2.979, 20.77], [8.275, 6.985, 18.917], [4.484, 1.449, 18.989], [1.075, 1.714, 18.96], [6.379, 0.453, 20.584], [9.876, 4.444, 22.165], [1.124, 0.484, 22.536], [10.076, 1.813, 16.772], [2.356, 8.848, 11.66], [7.313, 7.817, 16.616], [4.323, 5.253, 14.397], [3.477, -0.092, 15.405], [9.709, 5.973, 14.856], [5.208, 8.42, 17.454], [3.866, 2.167, 13.143], [3.937, 8.189, 12.887], [6.564, 4.326, 13.514], [4.303, 1.641, 10.48], [9.556, 1.183, 14.59], [7.494, 6.172, 14.48]]}, "run_times": ["melt and quench of 2 cells with the learned potential PET-MAD, 64 runs (156 atoms): 2,113 to 5,849 s each on 4 vCPUs (AMD EPYC, Intel Xeon).", "r²SCAN relaxation, 127 runs (156 atoms): 108 to 734 s each on 16 vCPUs (AMD EPYC, Intel Xeon).", "HSE06 single point, 4 runs (156 atoms): 373 to 751 s each on 16 vCPUs (AMD EPYC, Intel Xeon)."]}